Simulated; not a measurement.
{"formula": "Sr2Y2Cu2O7", "space_group": "Ima2", "property": "relaxed structure and formation energy", "method": {"name": "r²SCAN+U (U = 3 eV on Cu)", "program": "dft", "known_error": "On oxides, oxysalts and halides of mono- and divalent Cu in our tests, each left out of the fit of its elements' energies, it missed measured formation enthalpies by 0.02 eV per atom on average. Its competing phases and elements may have used any of our builds. Put on one zero, their energies agreed within 0.13 meV per atom in nine of ten, but about one magnetic run in fifty ended in another state."}, "notes": ["A learned potential took the relaxation's first steps, and DFT finished it. No distortion of lower symmetry was looked for, except any that an order of spins or orbitals brings, so the crystal may be unstable against one.", "The hull is built from a list of measured and predicted phases of these elements, in the same method. Most of those were relaxed by a learned potential and then loosely by DFT, which in a few left the potential's cell as it was.", "The energies of the metals with a U, and of O₂, F₂ and Cl₂, each have a shift that is fitted to measured formation enthalpies.", "A label such as Y1 counts that element's sites, in the structure's order.", "The formation energy is relative to fcc Sr (ferromagnetic in r²SCAN, unlike the real metal; the moments lower that metal by about 8 meV per Sr atom), hcp Y (ferromagnetic in r²SCAN, unlike the real metal; the moments lower that metal by about 40 meV per Y atom), Cu's fitted energy and O₂'s fitted energy.", "Our list of phases has no other structure of this formula, so none was compared.", "The relaxed crystal is itself among the listed phases, one from the Materials Project.", "In our tests on ten oxides and oxychlorides of divalent Cu, the gap in r²SCAN with a U missed measured ones by 0.4 eV on average, and was from 1.0 too narrow to 0.4 too wide.", "r²SCAN+U can choose the wrong magnetic order, or give one to a crystal that really has none."], "caution": "Some of these results are doubtful; see the notes after them.", "values": {"formation_energy_eV_per_atom": -2.675, "energy_above_hull_meV_per_atom": 75, "band_gap_eV": 1.29, "gap_is_direct": false, "least_direct_gap_eV": 1.8, "density_g_per_cm3": 5.57, "volume_Å3_per_atom": 13.57, "magnetic_order": "antiferromagnetic", "kind_of_order_is_decided_in_this_method": true, "net_moment_μB_per_formula_unit": 0.0, "dimensions_of_bonding": 3, "is_polar": true, "nearest_neighbours_Å": {"Cu–O": 1.91, "Y–O": 2.15, "Sr–O": 2.59}, "neighbours": {"Sr": "9 O at 2.59 to 2.92 Å", "Y1": "8 O (4 at 2.37, 2 at 2.40 and 2 at 2.41 Å) [YO₈ cube]", "Y2": "5 O (4 at 2.15 to 2.24 and 1 at 3.13 Å) [1 more O at 3.25 Å]", "Cu": "5 O (2 at 1.91, 2 at 1.92 and 1 at 2.33 Å) [CuO₅ square pyramid]", "O1": "3 Y (1 at 2.21, 1 at 2.24 and 1 at 3.13 Å, the nearest two 105° apart) and 2 Sr at 2.71 Å", "O2 and O3": "2 Cu at 1.91 to 1.92 Å (164 to 167° apart), 2 Y at 2.37 to 2.41 Å and 2 Sr at 2.73 to 2.77 Å", "O4": "1 Y at 2.15 Å, 1 Cu at 2.33 Å and 4 Sr at 2.59 to 2.92 Å"}, "shortest_distances_of_other_pairs_Å": {"Y–Cu": 3.17, "Sr–Cu": 3.17, "Cu–Cu": 3.38, "Sr–Y": 3.44, "Y–Y": 3.52, "Sr–Sr": 3.74}, "lowest_mixture_of_other_formulas": [{"formula": "SrCuO2", "space_group": "Cmcm", "share_of_atoms": 0.615, "formation_energy_eV_per_atom": -1.993, "structure_is_from": "the Materials Project"}, {"formula": "Y2O3", "space_group": "Ia-3", "share_of_atoms": 0.385, "formation_energy_eV_per_atom": -3.96, "structure_is_from": "the Materials Project"}], "energy_above_that_mixture_meV_per_atom": 75}, "structure": {"cell": {"a": 24.446, "b": 5.384, "c": 5.361}, "sites": [["Sr", "8c", 0.1406, 0.0076, 0], ["Y", "4a", 0, 0, 0.0065], ["Y", "4b", 0.25, 0.5376, 0.958], ["Cu", "8c", 0.0691, 0.4999, 0.0059], ["O", "4b", 0.25, 0.5595, 0.5412], ["O", "8c", 0.0582, 0.2503, 0.2566], ["O", "8c", 0.0604, 0.7508, 0.2553], ["O", "8c", 0.1643, 0.0241, 0.5191]], "relaxed_in": "r²SCAN+U (U = 3 eV on Cu)", "before_relaxation": {"source": "a calculated one from the Alexandria database", "space_group": "Ima2", "cell": {"a": 24.824, "b": 5.428, "c": 5.398}, "sites": [["Sr", "8c", 0.1415, 0.0104, 0], ["Y", "4a", 0, 0, 0.008], ["Y", "4b", 0.25, 0.5387, 0.9594], ["Cu", "8c", 0.0684, 0.5002, 0.0078], ["O", "4b", 0.25, 0.5615, 0.5453], ["O", "8c", 0.0582, 0.2466, 0.2549], ["O", "8c", 0.0601, 0.7468, 0.2612], ["O", "8c", 0.1653, 0.0287, 0.5265]]}}, "notes_on_the_results": {"notes": ["Through its 9 O, Sr shares faces with 4 Sr, 1 Y and 4 Cu, edges with 3 Y, and corners with 5 Sr and 5 Y. Through its 8 O, Y1 shares faces with 2 Sr, edges with 4 Y and 8 Cu, and corners with 8 Sr. Through its 5 O, Y2 shares edges with 6 Sr and 2 Y, and corners with 2 Sr, 2 Y (Y–O–Y 175°) and 2 Cu. Through its 5 O, Cu shares faces with 4 Sr, edges with 4 Y, and corners with 1 Y and 4 Cu (Cu–O–Cu 164 to 167°).", "Occupations of the d shells' natural orbitals, out of 1 for each spin, with U = 3 eV on Cu: Cu, majority 1.00 × 3, 0.98, 0.97 and minority 1.00 × 3, 0.97, 0.42.", "The electrons with a U may settle in several states, and this is the lowest that a search found in this cell.", "The band gap is indirect, from a point near k = (0.17, 0.49, 0) to the zone-boundary point k = (0, 0.5, 0.5). The least direct gap lies at the zone-boundary point k = (0, 0.5, 0.5). Here k is in the reciprocal axes of the conventional cell."]}, "run_times": {"relaxation_and_ground_state": ["The learned potential PET-MAD, first guess at the structure, which DFT may not use (26 atoms): 12 s on 4 vCPUs (Intel Xeon).", "r²SCAN+U single point, 5 runs (26 atoms): from 29 s (25 k-points, spin-polarised) to 57 s (72 k-points, light settings) on 4 vCPUs (Intel Xeon), summing to 3.9 min.", "r²SCAN+U single point, 15 runs (spin-polarised): from 28 s (26 atoms, 72 k-points, light settings) to 2.4 min (52 atoms, 36 k-points, light settings) on 16 vCPUs (Intel Xeon), summing to 19 min.", "r²SCAN+U search for the lowest filling of the orbitals, 2 runs (26 atoms, 9 k-points, spin-polarised, light settings): 52 s to 4.2 min each on 4 vCPUs (Intel Xeon).", "r²SCAN+U relaxation, 2 runs (26 atoms, spin-polarised): 79 s (25 k-points, 8 steps) and 3.1 min (100 k-points, 10 steps) on 16 vCPUs (Intel Xeon).", "r²SCAN+U single point with band energies, 6 runs (26 atoms, 100 k-points, spin-polarised): from 62 s (bands at 46 k-points) to 3.5 min (bands at 72 k-points) on 16 vCPUs (Intel Xeon), summing to 10 min.", "Together these used 9.7 vCPU-hours."]}}